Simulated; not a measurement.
{"formula": "C17H16N2", "space_group": "P-1", "property": "point defect", "of": {"defect": "H vacancy", "site_is_one_of": [["H", "2i", 0.0059, 0.6752, 0.357], ["H", "2i", 0.0454, 0.269, 0.2197], ["H", "2i", 0.0929, 0.1842, 0.8936], ["H", "2i", 0.1351, 0.3816, 0.42], ["H", "2i", 0.1238, 0.4732, 0.8994], ["H", "2i", 0.1869, 0.9009, 0.7569], ["H", "2i", 0.1715, 0.8971, 0.9796], ["H", "2i", 0.3268, 0.9532, 0.5389], ["H", "2i", 0.3223, 0.5402, 0.0673], ["H", "2i", 0.2998, 0.2226, 0.6435], ["H", "2i", 0.3355, 0.5173, 0.6078], ["H", "2i", 0.3805, 0.8334, 0.0564], ["H", "2i", 0.4188, 0.4244, 0.7693], ["H", "2i", 0.4379, 0.542, 0.3667], ["H", "2i", 0.4488, 0.2552, 0.5122], ["H", "2i", 0.4976, 0.3145, 0.2241]]}, "method": {"name": "HSE06 supercell at one k-point, with the atoms held where r²SCAN+rVV10 left them after a search in PBEsol, and corrected for its size", "program": "VASP 6.6.1, with our DFT code for the band gap and the permittivities, and pydefect 0.10.1 for the correction"}, "notes": ["Charges from +3 to −1 were calculated, in a supercell of 140 atoms whose images lie 10.4 Å apart. There, at one mean-value k-point, away from Γ, VASP relaxed ten defect structures with PBEsol, and then, with r²SCAN+rVV10, the best at each charge that the defect held. A relaxation stops, often at its first step in the second functional, once it is predicted to gain under 4 meV more in the first or 8 meV in the second, and that gain is counted. One that runs out of steps may have up to 50 meV left. The size correction (after Kumagai and Oba) uses a static permittivity of 2.7 to 3.6 by axis. Of the 16 sites that H has, only three were calculated.", "Only the nearest neighbours are listed, so longer bonds may be left out.", "The remaining notes are on the crystal's structure and ground state.", "In a crystal of molecules, the gap in r²SCAN+rVV10 was typically 35 to 45% narrower than by G₀W₀ in our tests."], "caution": "Some of these results are doubtful; see the notes after them.", "structure": {"cell": {"a": 7.842, "b": 8.358, "c": 9.931, "alpha": 82.32, "beta": 89.11, "gamma": 79.53}, "sites": [["C", "2i", 0.0334, 0.3086, 0.4294], ["C", "2i", 0.0175, 0.754, 0.6836], ["C", "2i", 0.0449, 0.7225, 0.4459], ["C", "2i", 0.1475, 0.848, 0.6713], ["C", "2i", 0.1803, 0.2139, 0.9666], ["C", "2i", 0.1766, 0.8158, 0.4332], ["C", "2i", 0.1972, 0.3761, 0.9703], ["C", "2i", 0.2272, 0.8778, 0.5472], ["C", "2i", 0.2529, 0.9122, 0.0635], ["C", "2i", 0.2574, 0.8536, 0.3002], ["C", "2i", 0.2729, 0.0882, 0.0575], ["C", "2i", 0.3091, 0.4137, 0.0644], ["C", "2i", 0.3867, 0.1259, 0.152], ["C", "2i", 0.4061, 0.289, 0.1527], ["C", "2i", 0.4272, 0.2543, 0.6216], ["C", "2i", 0.4419, 0.8776, 0.3005], ["C", "2i", 0.4367, 0.4236, 0.6601], ["H", "2i", 0.0059, 0.6752, 0.357], ["H", "2i", 0.0454, 0.269, 0.2197], ["H", "2i", 0.0929, 0.1842, 0.8936], ["H", "2i", 0.1351, 0.3816, 0.42], ["H", "2i", 0.1238, 0.4732, 0.8994], ["H", "2i", 0.1869, 0.9009, 0.7569], ["H", "2i", 0.1715, 0.8971, 0.9796], ["H", "2i", 0.3268, 0.9532, 0.5389], ["H", "2i", 0.3223, 0.5402, 0.0673], ["H", "2i", 0.2998, 0.2226, 0.6435], ["H", "2i", 0.3355, 0.5173, 0.6078], ["H", "2i", 0.3805, 0.8334, 0.0564], ["H", "2i", 0.4188, 0.4244, 0.7693], ["H", "2i", 0.4379, 0.542, 0.3667], ["H", "2i", 0.4488, 0.2552, 0.5122], ["H", "2i", 0.4976, 0.3145, 0.2241], ["N", "2i", 0.1676, 0.8679, 0.1912], ["N", "2i", 0.4936, 0.0045, 0.2375]], "relaxed_in": "r²SCAN+rVV10", "starting_structure": "a measured one from the Crystallography Open Database"}, "values": {"host_band_gap_eV": 3.58, "stable_charges": [1, 0], "transition_levels": [{"charges": "+1/0", "above_valence_band_eV": 1.12, "below_conduction_band_eV": 2.46}]}, "ground_state": {"method": "r²SCAN+rVV10", "program": "our DFT code", "energy_above_hull_meV_per_atom": 181, "magnetic_order": "none"}, "notes_on_the_results": {"notes": ["VASP then ran HSE06 on three of the defect's structures and on the perfect cell, with the atoms held. Those are the states that were stable in r²SCAN or might become so, and the hybrid hasn't tested any other charge. The valence-band top is the perfect cell's highest level, moved by r²SCAN's step from its k-point to the true top, and the gap of 3.6 eV is HSE06's by our DFT code.", "As the Fermi level rises through the gap, the defect's charge goes from +1 to 0. (+1/0) lies 1.12 eV above the valence-band top and 2.46 eV below the conduction-band bottom. No negative state was found to be stable in the gap (though the crossing (0/−1) lies only 0.47 eV inside the conduction band).", "Counting from the valence-band top, the study from r²SCAN+rVV10's energies, in the same gap, has (+1/0) at 1.06 eV.", "At a charge of +1, one C atom nearby moves 1.1 Å away from the site, and then has 2 H at 1.10 Å, while 3 other C atoms move 0.6 to 1.0 Å. At a charge of 0, with one unpaired electron and 63% of the atoms' spin on four C, one C atom nearby moves 1.1 Å away from the site, and then has 2 H at 1.10 Å, while 3 other C atoms move 0.6 to 0.9 Å.", "It didn't settle on every site, so a lower one may have been missed.", "HSE06 often makes so wide a gap too narrow, by a few tenths of an eV or, in the widest, by over 2 eV, so levels may lie further from one edge or both than is given, and one just inside the true gap may be missed.", "The remaining notes are on the crystal's structure and ground state.", "Its volume ends 7% smaller than in the measured structure from which it began. The calculation leaves out thermal and zero-point expansion."], "on_the_method": {"known_error": "This sort of defect wasn't checked systematically, but donors' levels deeper than 0.1 eV were 0.3 eV from measured ones on average, and anion vacancies' 0.5 eV."}}, "run_times": {"this_property": ["Our DFT code, r²SCAN single point, 2 runs (70 atoms): 6 s (18 k-points) and 14 s (64 k-points) on 16 vCPUs (AMD EPYC).", "Our DFT code, r²SCAN single point with band energies, 3 runs (70 atoms): from 12 s (18 k-points, bands at 44 k-points) to 29 s (40 k-points, bands at 4 k-points) on 16 vCPUs, summing to 58 s.", "Our DFT code, HSE06 single point with band energies (70 atoms, 18 k-points, bands at 2 k-points): 5.7 min on 32 vCPUs (Intel Xeon).", "Our DFT code, r²SCAN DFPT Γ-point phonons, permittivity and Born charges with their ground state (70 atoms, 32 k-points, further k-points of its own for the field's response): 5.3 min on 16 vCPUs (Intel Xeon).", "pydefect, finite-size charge corrections, 9 runs: 2 to 3 s each on 4 vCPUs (AMD EPYC), summing to 20 s.", "Its runs, timed or not, include those on the perfect crystal, and the semilocal search for the defect's structures."]}}